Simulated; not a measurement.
{"material": "amorphous Ho₀.₈Ta₀.₂O₁.₇ on Si", "family": "amorphous insulators on silicon, germanium and other cubic channels", "design": {"channel": "Si", "host": "Ho", "guest": "Ta", "share": 0.2, "nitrogen": 0}, "what": "one cell of amorphous Ho₀.₈Ta₀.₂O₁.₇", "formula": "Ho29Ta7O61", "method": "Quenched from the melt with the learned potential PET-MAD, which also gave the vibrations, and relaxed with its cell in r²SCAN (our DFT code). The gap with vibrations is from one snapshot, so its difference from the gap at rest is noisy. A gap is at Γ. It passes over one filled level for every 20 anions, and up to as many empty ones that are spread over fewer than ten atoms. The optical permittivity is from r²SCAN in VASP.", "check_against_measurements": {"summary": "This method failed its check, against internal photoemission from one group on 12 channels and photoemission from seven groups on silicon. Between channels, a change in the insulator's conduction edge over the channel's valence edge was 0.68 eV off (root mean square), where 0.5 was allowed and predicting no change gives 0.70. A change of insulator was 0.69 eV off for electrons, against 0.64, and 0.87 for holes, against 0.92. Without silica, both were about twice as far off as predicting no change. Against internal photoemission, the conduction edges of insulators other than silica lay 0.5 eV too low on silicon, on average, and 0.5 eV too high on germanium. Barriers for holes were 0.7 eV too high on average, and Al₂O₃'s and HfO₂'s on silicon 0.9 to 2.3 eV too high. Nine of the alloy channels weren't compared, SiGe among them. The channel's gap, which the barrier for electrons subtracts, is unchecked, as are the density, the permittivity and the bonds.", "properties": {}}, "known_limit": "Where our DFT code holds a lanthanide's 4f shell in the core, it uses pslibrary's PAW files with an added f projector. That projector was set by agreement with VASP, so a repeat in VASP isn't wholly independent.", "caveats": ["The learned potential treated Ho as Y. DFT has Ho with its 4f shell in the core, so the edges leave out any 4f levels.", "By our own rule, a cell is partly crystallised if its cations' strongest Bragg peak is over half a perfect crystal's. Glassy ones have 0.15 to 0.4 of it, and some lie between.", "The hybrid's gaps of these glasses can miss those of real films by about 2 eV either way. Silica's is 9.9 eV against a measured 8.9 (Afanas'ev and Stesmans, 2000)."], "quench_ps": 14.1, "partly_crystallised": false, "density_g_cm3": 8.355, "optical_permittivity_zz": 3.849, "gap_ev": {"r2scan": 4.335, "hse06": 5.356, "dielectric_dependent_pbe0": 6.133, "dielectric_dependent_pbe0_with_vibrations": 5.775}, "cations": {"Ho": {"anions_around": 6.552, "median_bond_angstrom": 2.288}, "Ta": {"anions_around": 5.857, "median_bond_angstrom": 1.979}}, "largest_force_left_ev_angstrom": 0.053, "structure_from_learned_potential": {"lattice_angstrom": [[11.25, 0.0, 0.0], [0.0, 11.25, 0.0], [0.0, 0.0, 11.25]], "sites_fractional": [["Ho", 0.2355, 0.6779, 0.9783], ["O", 0.3176, 0.641, 0.5075], ["Ho", 0.1865, 0.6647, 0.3504], ["O", 0.2482, 0.3137, 0.2664], ["O", 0.7705, 0.1696, 0.1126], ["O", 0.4896, 0.5684, 0.985], ["Ho", 0.4017, 0.1975, 0.3627], ["Ho", 0.693, 0.7659, 0.6458], ["Ho", 0.1067, 0.3172, 0.4123], ["Ho", 0.7798, 0.5064, 0.6679], ["Ho", 0.6965, 0.7135, 0.3403], ["Ho", 0.7083, 0.5866, 0.9559], ["Ho", 0.9114, 0.523, 0.3834], ["O", 0.3441, 0.5567, 0.7647], ["O", 0.6456, 0.4165, 0.5263], ["O", 0.8839, 0.7091, 0.2945], ["Ta", 0.4194, 0.7906, 0.4887], ["O", 0.294, 0.0487, 0.2663], ["Ho", 0.3069, 0.2372, 0.644], ["O", 0.5907, 0.2659, 0.0167], ["O", 0.4874, 0.1625, 0.5517], ["O", 0.7332, 0.0993, 0.6018], ["O", 0.02, 0.4981, 0.775], ["O", 0.5494, 0.0282, 0.0536], ["Ta", 0.5988, 0.1673, 0.1487], ["O", 0.626, 0.2637, 0.3012], ["Ho", 0.1945, 0.9188, 0.7195], ["Ta", 0.4855, 0.6627, 0.144], ["O", 0.0375, 0.961, 0.82], ["Ho", 0.4613, 0.5238, 0.5772], ["O", 0.2336, 0.1084, 0.985], ["O", 0.8071, 0.6385, 0.5276], ["O", 0.9385, 0.4213, 0.5497], ["O", 0.8695, 0.8518, 0.677], ["O", 0.4025, 0.7872, 0.0577], ["Ho", 0.1618, 0.9942, 0.4024], ["O", 0.0645, 0.1447, 0.3178], ["O", 0.3602, 0.8469, 0.6359], ["O", 0.014, 0.2575, 0.0889], ["O", 0.5131, 0.4966, 0.2203], ["Ho", 0.954, 0.7763, 0.8496], ["O", 0.9108, 0.3166, 0.3138], ["O", 0.0763, 0.8384, 0.3227], ["O", 0.0949, 0.4981, 0.3318], ["Ho", 0.4951, 0.0014, 0.6806], ["O", 0.5341, 0.9146, 0.5075], ["O", 0.024, 0.1903, 0.6093], ["Ho", 0.7003, 0.9727, 0.9223], ["O", 0.8008, 0.6529, 0.8014], ["O", 0.4545, 0.3605, 0.6974], ["Ta", 0.0027, 0.3375, 0.6866], ["O", 0.3168, 0.6152, 0.1874], ["O", 0.832, 0.0607, 0.3159], ["O", 0.5069, 0.7698, 0.279], ["O", 0.0762, 0.9403, 0.5686], ["O", 0.8287, 0.3201, 0.7302], ["O", 0.4263, 0.2203, 0.1517], ["Ho", 0.6801, 0.033, 0.4318], ["O", 0.3828, 0.3547, 0.9284], ["O", 0.0451, 0.2726, 0.8441], ["O", 0.6535, 0.681, 0.1238], ["O", 0.0639, 0.7382, 0.0305], ["Ho", 0.9437, 0.7996, 0.4868], ["O", 0.0002, 0.0311, 0.1277], ["Ho", 0.4166, 0.1633, 0.936], ["Ho", 0.1887, 0.1642, 0.1597], ["Ta", 0.5979, 0.4169, 0.3556], ["O", 0.5541, 0.6784, 0.4923], ["Ho", 0.6292, 0.2545, 0.6604], ["Ta", 0.4694, 0.4696, 0.8392], ["O", 0.311, 0.8467, 0.3757], ["Ho", 0.3402, 0.4206, 0.133], ["O", 0.3241, 0.0761, 0.7526], ["Ho", 0.9572, 0.8365, 0.1571], ["O", 0.0688, 0.6578, 0.5136], ["Ho", 0.7634, 0.2823, 0.9281], ["O", 0.1695, 0.3823, 0.6158], ["O", 0.7233, 0.5191, 0.3202], ["Ho", 0.0296, 0.1021, 0.9469], ["O", 0.8325, 0.8457, 0.9901], ["O", 0.6406, 0.4169, 0.8428], ["O", 0.1994, 0.4953, 0.0147], ["O", 0.7538, 0.8594, 0.4562], ["O", 0.5787, 0.5881, 0.7199], ["O", 0.5445, 0.0559, 0.2858], ["Ho", 0.4233, 0.9306, 0.1978], ["O", 0.5717, 0.1355, 0.81], ["O", 0.838, 0.4518, 0.9938], ["O", 0.4401, 0.3949, 0.4209], ["Ho", 0.0299, 0.4226, 0.9707], ["Ho", 0.9068, 0.0441, 0.6785], ["Ho", 0.1652, 0.5848, 0.6645], ["O", 0.2472, 0.1734, 0.4774], ["O", 0.1564, 0.7376, 0.7954], ["O", 0.8378, 0.1008, 0.8666], ["O", 0.6152, 0.8833, 0.7791], ["Ta", 0.9157, 0.1732, 0.228]]}, "structure_after_r2scan": {"lattice_angstrom": [[11.07, -0.06, -0.023], [-0.06, 11.449, 0.02], [-0.023, 0.02, 11.018]], "sites_fractional": [["Ho", 0.226, 0.6859, 0.9921], ["O", 0.3149, 0.6406, 0.4996], ["Ho", 0.1789, 0.6682, 0.3488], ["O", 0.2462, 0.3142, 0.2618], ["O", 0.7718, 0.1708, 0.111], ["O", 0.4882, 0.5741, 0.9842], ["Ho", 0.4051, 0.1998, 0.3605], ["Ho", 0.6913, 0.7586, 0.6538], ["Ho", 0.1068, 0.3166, 0.4085], ["Ho", 0.7806, 0.5064, 0.6778], ["Ho", 0.6969, 0.7058, 0.3446], ["Ho", 0.7134, 0.5786, 0.9695], ["Ho", 0.9139, 0.5279, 0.3909], ["O", 0.3471, 0.5496, 0.7498], ["O", 0.6485, 0.4173, 0.5268], ["O", 0.8872, 0.7087, 0.3016], ["Ta", 0.4179, 0.7886, 0.4797], ["O", 0.2998, 0.0503, 0.2683], ["Ho", 0.3119, 0.2369, 0.6421], ["O", 0.5933, 0.2578, 0.0034], ["O", 0.4864, 0.1633, 0.5473], ["O", 0.736, 0.0946, 0.5928], ["O", 0.0169, 0.4928, 0.7774], ["O", 0.5421, 0.0313, 0.0478], ["Ta", 0.5975, 0.1678, 0.1452], ["O", 0.6246, 0.2659, 0.2983], ["Ho", 0.1965, 0.9148, 0.7252], ["Ta", 0.4826, 0.665, 0.1431], ["O", 0.0383, 0.9595, 0.8233], ["Ho", 0.4583, 0.5236, 0.5739], ["O", 0.2337, 0.1144, 0.9774], ["O", 0.8061, 0.6365, 0.5338], ["O", 0.9349, 0.4223, 0.5518], ["O", 0.8682, 0.8498, 0.6827], ["O", 0.3988, 0.7899, 0.0581], ["Ho", 0.1651, 0.9955, 0.4057], ["O", 0.0694, 0.1424, 0.3209], ["O", 0.3572, 0.8469, 0.6286], ["O", 0.0149, 0.2538, 0.0903], ["O", 0.5109, 0.5019, 0.2225], ["Ho", 0.9496, 0.7846, 0.8603], ["O", 0.911, 0.3041, 0.3191], ["O", 0.0702, 0.8465, 0.3318], ["O", 0.0953, 0.4978, 0.3321], ["Ho", 0.4938, 0.0015, 0.6704], ["O", 0.5282, 0.9179, 0.4937], ["O", 0.0177, 0.1895, 0.6057], ["Ho", 0.6944, 0.9811, 0.9163], ["O", 0.8001, 0.6543, 0.8138], ["O", 0.4635, 0.3573, 0.6989], ["Ta", 0.002, 0.3338, 0.6841], ["O", 0.3129, 0.6187, 0.1888], ["O", 0.8381, 0.0382, 0.3], ["O", 0.5075, 0.7709, 0.2827], ["O", 0.0769, 0.9408, 0.5746], ["O", 0.8211, 0.3193, 0.7287], ["O", 0.4262, 0.2243, 0.148], ["Ho", 0.687, 0.0206, 0.4241], ["O", 0.3838, 0.3597, 0.9336], ["O", 0.0388, 0.2722, 0.8465], ["O", 0.6552, 0.6824, 0.1293], ["O", 0.058, 0.7515, 0.0447], ["Ho", 0.9437, 0.7986, 0.4921], ["O", 0.0155, 0.0335, 0.127], ["Ho", 0.4189, 0.1686, 0.9297], ["Ho", 0.1944, 0.1615, 0.1581], ["Ta", 0.6002, 0.4161, 0.3548], ["O", 0.5535, 0.6797, 0.496], ["Ho", 0.6355, 0.2488, 0.6503], ["Ta", 0.4732, 0.4705, 0.8378], ["O", 0.3059, 0.8439, 0.3642], ["Ho", 0.338, 0.4255, 0.1327], ["O", 0.3238, 0.0745, 0.7456], ["Ho", 0.9479, 0.8517, 0.1677], ["O", 0.0644, 0.655, 0.5154], ["Ho", 0.7693, 0.283, 0.9265], ["O", 0.1692, 0.3791, 0.6169], ["O", 0.7284, 0.5167, 0.3169], ["Ho", 0.0304, 0.1024, 0.9445], ["O", 0.8301, 0.8641, 0.9942], ["O", 0.6462, 0.4269, 0.8558], ["O", 0.1968, 0.504, 0.0157], ["O", 0.7518, 0.8517, 0.4606], ["O", 0.5827, 0.5841, 0.7171], ["O", 0.5486, 0.0572, 0.282], ["Ho", 0.4254, 0.9298, 0.1998], ["O", 0.5734, 0.1331, 0.8003], ["O", 0.8432, 0.4466, 0.0023], ["O", 0.439, 0.392, 0.4209], ["Ho", 0.0326, 0.4183, 0.9724], ["Ho", 0.9084, 0.0388, 0.6775], ["Ho", 0.161, 0.5823, 0.6701], ["O", 0.2479, 0.1778, 0.4758], ["O", 0.1532, 0.7349, 0.8022], ["O", 0.8385, 0.1021, 0.8604], ["O", 0.6118, 0.8866, 0.7732], ["Ta", 0.9201, 0.1679, 0.2267]]}, "run_times": ["r²SCAN and HSE06 on the channel's crystal in our DFT code (8 atoms): 26 s on 16 vCPUs (Intel Xeon).", "melt, quench and vibrations of the glass with PET-MAD, 6 runs (97 atoms): 1,754 to 2,064 s each on 4 vCPUs (AMD EPYC).", "r²SCAN relaxation of the glass in our DFT code, 6 runs (97 atoms): 87 to 272 s each on 16 vCPUs (AMD EPYC).", "levels of the glass in our DFT code, once with HSE06 and twice with dielectric-dependent PBE0, 6 runs (97 atoms): 202 to 281 s each on 16 vCPUs (AMD EPYC).", "melt and quench of the insulator on the channel with PET-MAD, 10 runs (212 atoms): 941 to 1,271 s each on 16 vCPUs (AMD EPYC).", "r²SCAN relaxation of the stack in our DFT code, 10 runs (212 atoms): 132 to 377 s each on 16 vCPUs (AMD EPYC, Intel Xeon)."]}